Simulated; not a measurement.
{"formula": "SrPbAc2O6", "space_group": "R3", "property": "spin–orbit splittings at the band edges", "method": {"name": "r²SCAN with spin–orbit coupling", "program": "dft", "known_error": "In our tests on 11 semiconductors with no atom heavier than tellurium, r²SCAN's split-off energies were typically 5% under the measured ones (in Carrier and Wei, arXiv:cond-mat/0403409), while its gaps are usually too narrow, and its spin splittings have had only one test against measurement (Sakano et al., arXiv:1205.3005)."}, "notes": ["The bands, and so the gap, were made self-consistent with spin–orbit coupling, with no atom moved.", "Coordinates of k are in the reciprocal axes of the conventional cell.", "The remaining notes are on the crystal's structure and ground state.", "The gap in r²SCAN is typically 20 to 30% too narrow, by our tests."], "structure": {"cell": {"a": 6.215, "c": 15.392}, "sites": [["Sr", "3a", 0, 0, 0], ["Pb", "3a", 0, 0, 0.4925], ["Ac", "3a", 0, 0, 0.2693], ["Ac", "3a", 0, 0, 0.7681], ["O", "9b", 0.0594, 0.3353, 0.5591], ["O", "9b", 0.0746, 0.6901, 0.0647]], "relaxed_in": "r²SCAN", "starting_structure": "a calculated one from the Alexandria database"}, "values": {"r²SCAN_gap_without_the_coupling_eV": 2.55, "r²SCAN_gap_with_the_coupling_eV": 2.53, "valence_top_at": "near k = (0.48, −0.01, 0.43)", "conduction_bottom_at": "near k = (0.01, 0, 0.01)", "valence_spin_splitting_meV": 12, "valence_spin_splitting_coefficient_α_eV_Å": 0.17, "conduction_spin_splitting_meV": 1, "conduction_spin_splitting_coefficient_α_eV_Å": 0.09}, "ground_state": {"method": "r²SCAN", "program": "dft", "energy_above_hull_meV_per_atom": 49, "magnetic_order": "none"}, "notes_on_the_results": {"notes": ["Without the coupling, neither edge is a threefold level that lies clear of the other bands, so no split-off energy is given.", "Spins at the valence edge: the band's two branches lie 12 meV apart. The edge lies 0.044 Å⁻¹ from the zone-boundary point k = (0.5, 0, 0.5), where time reversal makes them meet, and 3.4 meV higher than the band there. Near that point they part by 2αk, with a linear coefficient α of 0.17 eV Å roughly along [2 1 0], 0.09 along [1 1 −3], and next to nothing at right angles to both. The spins mix Rashba's pattern with a radial one. Their component along any one axis makes up at most 83% of their squared length, with each direction of k weighted by its splitting squared. The points that are equivalent to it, or nearly, have other axes, and over them all the share is 76%. Rashba's pattern makes up 59% of the spins' squared length, with the same weights.", "Spins at the conduction edge: the band's two branches lie 1.1 meV apart. The edge lies 0.006 Å⁻¹ from Γ, where time reversal makes them meet, and under 1 meV lower than the band there. Near Γ they part by 2αk, with a linear coefficient α of 0.09 eV Å across [0 0 1] and next to nothing along it. The spins circle round the point at right angles to k, in Rashba's pattern. Their component along any one axis makes up at most 50% of their squared length, with each direction of k weighted by its splitting squared. Rashba's pattern makes up 96% of the spins' squared length, with the same weights."]}, "run_times": {"this_property": ["r²SCAN+SOC single point with band energies (10 atoms, 4×4×4 k-mesh, with a search for the band edges over many further k-points): 3.0 min on 16 vCPUs (Intel Xeon)."]}}